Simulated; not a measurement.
{"formula": "IrCuIn4", "space_group": "P4/mmm", "property": "electric field gradients and quadrupole couplings", "method": {"name": "r²SCAN", "program": "dft", "known_error": "These runs use's own PAW data, which differ from the ground state's."}, "notes": ["The gradients are for atoms at rest. Vzz is the tensor's principal value of largest size. A coupling is the size of eQVzz/h, for the isotope's tabulated quadrupole moment Q (Stone, IAEA, INDC(NDS)-0833, 2021).", "Spin–orbit coupling is left out, which can move the gradients at and beside Ir and In. In our tests it moved some heavy elements' by next to nothing, and Bi's in Bi₂Se₃ by over half."], "caution": "Some of these results are doubtful; see the notes after them.", "values": {"sites": {"Ir": {"Vzz_1e21_V_per_m2": -1.33, "asymmetry": 0.0, "Vzz_axis": "along c", "isotope": "191Ir", "quadrupole_coupling_size_MHz": 26.2, "highest_NQR_line_MHz": 13.1}, "Cu": {"Vzz_1e21_V_per_m2": null}, "In": {"Vzz_1e21_V_per_m2": 6.54, "asymmetry": 0.87, "isotope": "115In", "quadrupole_coupling_size_MHz": 122, "highest_NQR_line_MHz": 19.0}}}, "structure": {"cell": {"a": 4.475, "c": 6.326}, "sites": [["Ir", "1a", 0, 0, 0], ["Cu", "1d", 0.5, 0.5, 0.5], ["In", "4i", 0, 0.5, 0.2511]], "relaxed_in": "r²SCAN", "starting_structure": "a calculated one from the Open Quantum Materials Database"}, "ground_state": {"method": "r²SCAN", "program": "dft", "energy_above_hull_meV_per_atom": 19, "magnetic_order": "none"}, "notes_on_the_results": {"notes": ["In 10²¹ V/m², Vzz comes out as +0.43 (asymmetry 0.00) at Cu. That isn't given as a value, since it changes much with the k-points.", "At Ir, a coarser mesh of k-points changes the gradient by 14%.", "By Löwdin's projections in the DFT code, Ir's d orbitals hold 8.31 electrons, and dxy + dx²−y² − (dxz + dyz)/2 − dz² is +0.05, with z along the axis of Vzz. These counts move charge from anions to cations, so they compare only between sites with like neighbours, and to about 0.03 electron. A positive imbalance makes Vzz more positive, but uneven p orbitals, which aren't counted, often outweigh it.", "The gradient at Ir is less sure than the known error says.", "At In, a coarser mesh of k-points may change the gradient by up to a quarter, or by 0.04 × 10²¹ V/m² where it is small.", "Where the asymmetry is near 1, Vzz's sign and axis say little."]}, "run_times": {"this_property": ["r²SCAN single point with electric field gradients (6 atoms, 2,916 k-points): 17 s on 4 vCPUs (Intel Xeon).", "r²SCAN single point with electric field gradients on a coarser k-mesh as a check (6 atoms, 1,372 k-points): 37 s on 4 vCPUs (Intel Xeon).", "r²SCAN single point (6 atoms, 720 k-points): 15 s on 4 vCPUs (AMD EPYC).", "Together these used 4.6 vCPU-minutes."]}}